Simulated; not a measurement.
{"formula": "Tl2BeGeTe4", "space_group": "I-42m", "property": "effective masses", "method": {"name": "r²SCAN+rVV10 without spin–orbit coupling or phonons, as the bare bands' conductivity masses, averaged over each edge's carriers at 300 K", "program": "The DFT code and BoltzTraP2 26.3.1", "known_error": "Without spin–orbit coupling, masses in compounds of Tl, Pb, Bi, Po or At can be far off, and in our tests on two lead chalcogenides were about four times the measured ones or more."}, "notes": ["A carrier's mass is the harmonic mean over directions.", "The distance to the next band is the least at one k-point, among the states within 0.1 eV of the edge.", "Spin–orbit coupling on its heavy atoms can change the masses markedly.", "Coordinates of k are in the reciprocal axes of the conventional cell.", "The remaining notes are on the crystal's structure and ground state.", "Without spin–orbit coupling, a narrow gap in r²SCAN+rVV10 of a compound of Sb, Te, Hg or Tl can be too wide as well as too narrow.", "With spin–orbit coupling a gap in r²SCAN+rVV10 is usually too narrow, so it needn't be nearer the real one than the gap without."], "values": {"electron_mass_mₑ": 0.53, "electron_masses_by_direction_mₑ": {"in the ab plane": 0.43, "along c": 0.99}, "electron_density_of_states_mass_mₑ": 0.87, "effective_density_of_conduction_states_at_300_K_per_cm3": 2.1e+19, "conduction_bottom_at": "near k = (1, 0, 0.15)", "distance_to_the_next_conduction_band_eV": 0.63, "hole_mass_mₑ": 0.54, "hole_masses_by_direction_mₑ": {"in the ab plane": 0.38, "along c": 3.8}, "hole_density_of_states_mass_mₑ": 1.2, "effective_density_of_valence_states_at_300_K_per_cm3": 3.4e+19, "valence_top_at": "near k = (1, 0, 0.15)", "distance_to_the_next_valence_band_eV": 0.32}, "structure": {"cell": {"a": 8.439, "c": 6.625}, "sites": [["Tl", "4c", 0, 0.5, 0], ["Be", "2a", 0, 0, 0], ["Ge", "2b", 0, 0, 0.5], ["Te", "8i", 0.1627, 0.1627, 0.2383]], "relaxed_in": "r²SCAN+rVV10", "starting_structure": "a calculated one, made by putting other elements into a structure from the Materials Project or the Crystallography Open Database and relaxing it with the learned potential PET-OMat"}, "ground_state": {"method": "r²SCAN+rVV10", "program": "dft", "energy_above_hull_meV_per_atom": 19, "magnetic_order": "none"}, "run_times": {"this_property": ["r²SCAN+rVV10 single point with band energies, 2 runs (8 atoms, 96 k-points): 12 s (bands at 1 k-point) and 32 s (bands at 36 k-points) on 4 vCPUs (Intel Xeon).", "r²SCAN+rVV10 single point with band energies, 5 runs (8 atoms, 96 k-points): from 9 s (bands at 158 k-points) to 41 s (bands at 320 k-points) on 16 vCPUs (Intel Xeon), summing to 1.8 min.", "BoltzTraP2, band interpolation and Boltzmann transport (8 atoms, 3 bands, 583 irreducible k-points): 25 s on 4 vCPUs (Intel Xeon).", "Together these used 34 vCPU-minutes."]}}